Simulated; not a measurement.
{"material": "Si₀.₃₇₅Ge₀.₆₂₅/Ge on Si₀.₁₂₅Ge₀.₈₇₅(001)", "family": "junctions of silicon, germanium and tin", "design": {"substrate": "Si0.125Ge0.875", "face": "001", "first": "Si0.375Ge0.625", "second": "Ge"}, "junction": "Si₀.₃₇₅Ge₀.₆₂₅/Ge on Si₀.₁₂₅Ge₀.₈₇₅(001)", "substrate": "Si0.125Ge0.875", "face": "001", "method": "VASP. Each layer is strained to the substrate's lattice and relaxed in r²SCAN+rVV10. Its band edges are HSE06's, plus the shift that spin–orbit coupling gives the valence edge in r²SCAN. A superlattice of the two, relaxed in r²SCAN, lines them up. An alloy's conduction edge is the centre of its lowest unfolded valley. Its valence edge comes from the centre of its cell's three top levels, split again by the standard three-band formula, with its parents' calculated splitting under this strain and the cell's own strength of spin–orbit coupling.", "check_against_measurements": {"summary": "Against 19 measured junctions on (001), the barrier for holes missed by 0.10 eV on average, which passed narrowly. Most were measured by only one laboratory each, 17 have pure silicon as one side, and only three differ in tin, by up to 10%. The four barriers for electrons all join silicon to alloys with at most 35% germanium, so those in germanium-rich or tin alloys are unchecked, as are junctions of germanium with its tin alloys, the (110) face and the gaps.", "properties": {"barrier for holes": {"bar": "met", "least_change_taken_as_resolved": "0.2 eV"}, "barrier for electrons": {"bar": "missed, with only four measured junctions against the six needed, though those were 0.05 eV off on average", "least_change_taken_as_resolved": "0.2 eV"}}}, "limits": "The atoms are at rest and the interfaces abrupt. Each layer is taken as coherent and uniform, whether or not it could be grown so. This method's gaps are mostly too small, by up to about 0.3 eV in cubic III–V compounds, 0.5 in cubic II–VI ones and 0.9 in ZnO, so it can close a narrow gap that is really open. Against the centre of the top levels in cells of 256 atoms, in r²SCAN without spin–orbit coupling, an alloy's valence edge was mostly within 0.04 eV, but up to 0.12 too low in alloys of very unlike anions, whose highest, partly localised level lay up to 0.18 above it. The small cell also mixes the valleys, so the conduction edge can lie 0.3 eV above the cell's lowest level, and is then uncertain by about 0.1.", "definition": "A barrier is the step in energy that a carrier meets in passing from the first layer into the second, as the mean of the superlattice's two interfaces. For electrons it is the second layer's conduction edge less the first's, and for holes the first layer's valence edge less the second's.", "barriers_eV": {"HSE06": {"electrons": 0.193, "holes": -0.225}, "HSE06 with spin–orbit coupling": {"electrons": 0.193, "holes": -0.282}}, "alignment_as_calculated": "of type II, with electrons in the first layer and holes in the second, whose edges lie 0.51 eV apart, though its smaller barrier is near enough to zero for the method's error to change the type", "first_layer": {"material": "Si0.375Ge0.625", "cell": "one special quasirandom structure of 32 atoms", "unstrained_a_by_Vegards_law_A": 5.568, "mean_strain_in_plane_percent": 0.99, "strain_along_growth_axis_percent": -0.95, "mean_tensile_stress_in_plane_GPa": 1.7, "mean_bond_lengths_A": {"Ge–Ge": 2.449, "Si–Ge": 2.408, "Si–Si": 2.376}, "band_gap_eV": {"HSE06": 0.835, "HSE06 with spin–orbit coupling": 0.796}, "HSE06_valleys_above_conduction_edge_eV": {"Δ": [0.21, 0.21, 0.0], "X": [0.32, 0.32, 0.13], "L": [0.32, 0.3, 0.32, 0.33], "Γ": [1.05]}, "splitting_of_top_two_valence_bands_from_its_parents_under_this_strain_eV": 0.1, "small_cells_own_highest_level_above_the_valence_edge_eV": 0.001, "structure_before_relaxing": {"cell_A": [[7.952, 0.0, 0.0], [0.0, 7.952, 0.0], [0.0, 0.0, 11.034]], "symbols": ["Si", "Ge", "Ge", "Ge", "Ge", "Ge", "Si", "Ge", "Si", "Ge", "Si", "Ge", "Ge", "Ge", "Ge", "Ge", "Si", "Si", "Si", "Ge", "Ge", "Ge", "Ge", "Si", "Si", "Ge", "Ge", "Si", "Ge", "Si", "Ge", "Si"], "positions_A": [[0.0, 0.0, 0.69], [1.988, 0.0, 2.069], [1.988, 1.988, 3.448], [0.0, 1.988, 4.827], [0.0, 0.0, 6.206], [1.988, 0.0, 7.586], [1.988, 1.988, 8.965], [0.0, 1.988, 10.344], [0.0, 3.976, 0.69], [1.988, 3.976, 2.069], [1.988, 5.964, 3.448], [0.0, 5.964, 4.827], [0.0, 3.976, 6.206], [1.988, 3.976, 7.586], [1.988, 5.964, 8.965], [0.0, 5.964, 10.344], [3.976, 0.0, 0.69], [5.964, 0.0, 2.069], [5.964, 1.988, 3.448], [3.976, 1.988, 4.827], [3.976, 0.0, 6.206], [5.964, 0.0, 7.586], [5.964, 1.988, 8.965], [3.976, 1.988, 10.344], [3.976, 3.976, 0.69], [5.964, 3.976, 2.069], [5.964, 5.964, 3.448], [3.976, 5.964, 4.827], [3.976, 3.976, 6.206], [5.964, 3.976, 7.586], [5.964, 5.964, 8.965], [3.976, 5.964, 10.344]]}, "structure_after_relaxing": {"cell_A": [[7.952, 0.0, 0.0], [0.0, 7.952, 0.0], [0.0, 0.0, 11.03]], "symbols": ["Si", "Ge", "Ge", "Ge", "Ge", "Ge", "Si", "Ge", "Si", "Ge", "Si", "Ge", "Ge", "Ge", "Ge", "Ge", "Si", "Si", "Si", "Ge", "Ge", "Ge", "Ge", "Si", "Si", "Ge", "Ge", "Si", "Ge", "Si", "Ge", "Si"], "positions_A": [[-0.025, 0.001, 0.716], [2.0, -0.031, 2.041], [1.992, 1.992, 3.425], [-0.035, 1.988, 4.794], [0.004, 0.003, 6.212], [2.002, 0.027, 7.618], [2.019, 1.985, 9.007], [0.024, 1.989, 10.368], [0.003, 3.976, 0.702], [2.0, 4.008, 2.041], [2.018, 5.961, 3.445], [0.024, 5.963, 4.8], [-0.027, 3.972, 6.229], [2.002, 3.949, 7.617], [2.014, 5.967, 9.015], [-0.014, 5.964, 10.393], [4.001, 0.004, 0.668], [5.953, 0.026, 2.034], [5.96, 1.962, 3.396], [4.011, 1.988, 4.791], [3.971, -0.024, 6.174], [5.95, -0.008, 7.595], [5.933, 2.016, 8.978], [3.955, 1.99, 10.367], [3.972, 3.973, 0.653], [5.952, 3.949, 2.034], [5.935, 5.991, 3.418], [3.955, 5.963, 4.797], [4.003, 4.0, 6.191], [5.951, 3.984, 7.594], [5.935, 5.935, 8.985], [3.987, 5.964, 10.389]]}}, "second_layer": {"material": "Ge", "cell": "four atoms", "unstrained_a_by_Vegards_law_A": 5.65, "mean_strain_in_plane_percent": -0.48, "strain_along_growth_axis_percent": 0.45, "mean_tensile_stress_in_plane_GPa": -0.7, "mean_bond_lengths_A": {"Ge–Ge": 2.442}, "band_gap_eV": {"HSE06": 0.803, "HSE06 with spin–orbit coupling": 0.707}, "HSE06_valleys_above_conduction_edge_eV": {"L": [-0.0, -0.0, -0.0, -0.0], "Γ": [0.12], "Δ": [0.18, 0.18, 0.27], "X": [0.39, 0.39, 0.47]}, "r2SCAN_splitting_of_top_two_valence_bands_eV": 0.047, "structure_before_relaxing": {"cell_A": [[3.976, 0.0, 0.0], [0.0, 3.976, 0.0], [0.0, 0.0, 5.676]], "symbols": ["Ge", "Ge", "Ge", "Ge"], "positions_A": [[0.0, 0.0, 0.709], [1.988, 0.0, 2.128], [1.988, 1.988, 3.547], [0.0, 1.988, 4.966]]}, "structure_after_relaxing": {"cell_A": [[3.976, 0.0, 0.0], [0.0, 3.976, 0.0], [0.0, 0.0, 5.676]], "symbols": ["Ge", "Ge", "Ge", "Ge"], "positions_A": [[0.0, 0.0, 0.709], [1.988, 0.0, 2.128], [1.988, 1.988, 3.547], [0.0, 1.988, 4.966]]}}, "superlattice_before_relaxing": {"cell_A": [[7.952, 0.0, 0.0], [0.0, 7.952, 0.0], [0.0, 0.0, 33.572]], "symbols": ["Si", "Ge", "Ge", "Ge", "Ge", "Ge", "Si", "Ge", "Si", "Ge", "Si", "Ge", "Ge", "Ge", "Ge", "Ge", "Si", "Si", "Si", "Ge", "Ge", "Ge", "Ge", "Si", "Si", "Ge", "Ge", "Si", "Ge", "Si", "Ge", "Si", "Si", "Ge", "Ge", "Ge", "Si", "Ge", "Si", "Ge", "Si", "Si", "Si", "Ge", "Si", "Ge", "Ge", "Si", "Ge", "Ge", "Ge", "Ge", "Ge", "Ge", "Ge", "Ge", "Ge", "Ge", "Ge", "Ge", "Ge", "Ge", "Ge", "Ge", "Ge", "Ge", "Ge", "Ge", "Ge", "Ge", "Ge", "Ge", "Ge", "Ge", "Ge", "Ge", "Ge", "Ge", "Ge", "Ge", "Ge", "Ge", "Ge", "Ge", "Ge", "Ge", "Ge", "Ge", "Ge", "Ge", "Ge", "Ge", "Ge", "Ge", "Ge", "Ge"], "positions_A": [[7.927, 0.001, 0.716], [2.0, 7.921, 2.041], [1.992, 1.992, 3.425], [7.917, 1.988, 4.794], [0.004, 0.003, 6.212], [2.002, 0.027, 7.618], [2.019, 1.985, 9.007], [0.024, 1.989, 10.368], [0.003, 3.976, 0.702], [2.0, 4.008, 2.041], [2.018, 5.961, 3.445], [0.024, 5.963, 4.8], [7.925, 3.972, 6.229], [2.002, 3.949, 7.617], [2.014, 5.967, 9.015], [7.938, 5.964, 10.393], [4.001, 0.004, 0.668], [5.953, 0.026, 2.034], [5.96, 1.962, 3.396], [4.011, 1.988, 4.791], [3.971, 7.928, 6.174], [5.95, 7.944, 7.595], [5.933, 2.016, 8.978], [3.955, 1.99, 10.367], [3.972, 3.973, 0.653], [5.952, 3.949, 2.034], [5.935, 5.991, 3.418], [3.955, 5.963, 4.797], [4.003, 4.0, 6.191], [5.951, 3.984, 7.594], [5.935, 5.935, 8.985], [3.987, 5.964, 10.389], [7.927, 0.001, 11.746], [2.0, 7.921, 13.071], [1.992, 1.992, 14.455], [7.917, 1.988, 15.824], [0.003, 3.976, 11.732], [2.0, 4.008, 13.071], [2.018, 5.961, 14.476], [0.024, 5.963, 15.83], [4.001, 0.004, 11.698], [5.953, 0.026, 13.065], [5.96, 1.962, 14.426], [4.011, 1.988, 15.822], [3.972, 3.973, 11.684], [5.952, 3.949, 13.065], [5.935, 5.991, 14.448], [3.955, 5.963, 15.827], [0.0, 0.0, 17.255], [1.988, 0.0, 18.674], [1.988, 1.988, 20.093], [0.0, 1.988, 21.512], [0.0, 0.0, 22.93], [1.988, 0.0, 24.349], [1.988, 1.988, 25.768], [0.0, 1.988, 27.187], [0.0, 0.0, 28.606], [1.988, 0.0, 30.025], [1.988, 1.988, 31.444], [0.0, 1.988, 32.863], [0.0, 3.976, 17.255], [1.988, 3.976, 18.674], [1.988, 5.964, 20.093], [0.0, 5.964, 21.512], [0.0, 3.976, 22.93], [1.988, 3.976, 24.349], [1.988, 5.964, 25.768], [0.0, 5.964, 27.187], [0.0, 3.976, 28.606], [1.988, 3.976, 30.025], [1.988, 5.964, 31.444], [0.0, 5.964, 32.863], [3.976, 0.0, 17.255], [5.964, 0.0, 18.674], [5.964, 1.988, 20.093], [3.976, 1.988, 21.512], [3.976, 0.0, 22.93], [5.964, 0.0, 24.349], [5.964, 1.988, 25.768], [3.976, 1.988, 27.187], [3.976, 0.0, 28.606], [5.964, 0.0, 30.025], [5.964, 1.988, 31.444], [3.976, 1.988, 32.863], [3.976, 3.976, 17.255], [5.964, 3.976, 18.674], [5.964, 5.964, 20.093], [3.976, 5.964, 21.512], [3.976, 3.976, 22.93], [5.964, 3.976, 24.349], [5.964, 5.964, 25.768], [3.976, 5.964, 27.187], [3.976, 3.976, 28.606], [5.964, 3.976, 30.025], [5.964, 5.964, 31.444], [3.976, 5.964, 32.863]]}, "superlattice_after_relaxing": {"cell_A": [[7.952, 0.0, 0.0], [0.0, 7.952, 0.0], [0.0, 0.0, 33.572]], "symbols": ["Si", "Ge", "Ge", "Ge", "Ge", "Ge", "Si", "Ge", "Si", "Ge", "Si", "Ge", "Ge", "Ge", "Ge", "Ge", "Si", "Si", "Si", "Ge", "Ge", "Ge", "Ge", "Si", "Si", "Ge", "Ge", "Si", "Ge", "Si", "Ge", "Si", "Si", "Ge", "Ge", "Ge", "Si", "Ge", "Si", "Ge", "Si", "Si", "Si", "Ge", "Si", "Ge", "Ge", "Si", "Ge", "Ge", "Ge", "Ge", "Ge", "Ge", "Ge", "Ge", "Ge", "Ge", "Ge", "Ge", "Ge", "Ge", "Ge", "Ge", "Ge", "Ge", "Ge", "Ge", "Ge", "Ge", "Ge", "Ge", "Ge", "Ge", "Ge", "Ge", "Ge", "Ge", "Ge", "Ge", "Ge", "Ge", "Ge", "Ge", "Ge", "Ge", "Ge", "Ge", "Ge", "Ge", "Ge", "Ge", "Ge", "Ge", "Ge", "Ge"], "positions_A": [[7.929, -0.006, 0.692], [1.992, 7.92, 2.031], [1.988, 1.994, 3.41], [7.917, 1.989, 4.786], [0.005, 0.004, 6.209], [2.003, 0.028, 7.618], [2.02, 1.986, 9.009], [0.024, 1.99, 10.371], [0.0, 3.984, 0.666], [1.992, 4.009, 2.019], [2.015, 5.958, 3.434], [0.026, 5.962, 4.797], [7.926, 3.972, 6.226], [2.003, 3.949, 7.617], [2.014, 5.968, 9.017], [7.938, 5.964, 10.397], [4.001, -0.0, 0.683], [5.963, 0.019, 2.023], [5.964, 1.963, 3.379], [4.012, 1.989, 4.777], [3.971, 7.928, 6.167], [5.95, 7.943, 7.593], [5.933, 2.016, 8.978], [3.955, 1.99, 10.368], [3.978, 3.978, 0.656], [5.962, 3.956, 2.02], [5.939, 5.99, 3.413], [3.954, 5.962, 4.787], [4.004, 3.999, 6.186], [5.951, 3.984, 7.592], [5.935, 5.935, 8.986], [3.988, 5.963, 10.392], [7.926, 0.003, 11.749], [2.001, 7.921, 13.07], [1.994, 1.986, 14.459], [7.919, 1.982, 15.829], [0.004, 3.975, 11.739], [2.002, 4.008, 13.08], [2.022, 5.967, 14.48], [0.021, 5.968, 15.825], [4.003, 0.005, 11.699], [5.952, 0.027, 13.069], [5.956, 1.961, 14.437], [4.008, 1.982, 15.84], [3.972, 3.972, 11.688], [5.951, 3.947, 13.07], [5.93, 5.991, 14.45], [3.957, 5.969, 15.838], [-0.002, -0.003, 17.254], [1.991, 0.001, 18.664], [1.991, 1.989, 20.083], [-0.002, 1.989, 21.501], [0.0, 0.001, 22.926], [1.987, 0.001, 24.35], [1.988, 1.988, 25.771], [0.001, 1.989, 27.193], [-0.0, 0.001, 28.613], [1.987, -0.0, 30.035], [1.985, 1.982, 31.461], [0.002, 1.984, 32.894], [-0.007, 3.977, 17.244], [1.991, 3.974, 18.654], [1.987, 5.962, 20.082], [0.001, 5.963, 21.508], [-0.0, 3.974, 22.928], [1.987, 3.975, 24.35], [1.988, 5.964, 25.771], [-0.0, 5.964, 27.193], [0.001, 3.976, 28.616], [1.987, 3.977, 30.045], [1.987, 5.971, 31.466], [-0.009, 5.97, 32.882], [3.976, -0.027, 17.239], [5.959, -0.011, 18.667], [5.96, 1.988, 20.078], [3.976, 1.989, 21.506], [3.975, 0.0, 22.928], [5.964, -0.0, 24.349], [5.964, 1.988, 25.772], [3.975, 1.989, 27.193], [3.976, 0.001, 28.614], [5.965, 0.003, 30.035], [5.968, 1.988, 31.462], [3.975, 1.983, 32.883], [3.982, 4.002, 17.228], [5.959, 3.986, 18.665], [5.963, 5.963, 20.094], [3.973, 5.963, 21.509], [3.975, 3.975, 22.929], [5.964, 3.976, 24.349], [5.964, 5.964, 25.772], [3.975, 5.964, 27.194], [3.975, 3.975, 28.618], [5.965, 3.974, 30.036], [5.966, 5.965, 31.449], [3.986, 5.97, 32.88]]}, "run_times": ["r²SCAN+rVV10 relaxation of a strained layer in VASP, 2 runs (4 to 32 atoms): 59 to 1,082 s each on 16 vCPUs (Intel Xeon).", "r²SCAN and HSE06 levels of a strained layer in VASP, 2 runs (4 to 32 atoms): 284 to 1,756 s each on 16 vCPUs (AMD EPYC, Intel Xeon).", "r²SCAN levels of a strained layer, without and with spin–orbit coupling, in VASP, 2 runs (4 to 32 atoms): 88 to 735 s each on 16 vCPUs (AMD EPYC, Intel Xeon).", "r²SCAN relaxation of the superlattice in VASP (96 atoms): 2,218 s on 60 vCPUs (Intel Xeon)."]}